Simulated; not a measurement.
{"formula": "Th2N2S", "space_group": "P-3m1", "property": "infrared spectrum", "method": {"name": "r²SCAN, from the harmonic vibrations at Γ and the Born charges", "program": "dft", "known_error": "In our tests of r²SCAN on 200 measured infrared and Raman lines of 41 crystals, half of the frequencies were within 1.6% and nine in ten within 7%, soft ones worst, but no intensity was compared with a measurement."}, "notes": ["By symmetry, the optical modes are 2A1g + 2Eg, seen in Raman spectra alone; and 2A2u + 2Eu, seen in infrared spectra alone.", "Only a few kinds of bond are examined in naming a mode's motion, so it may also stretch others.", "The lines are at their harmonic, transverse frequencies. Stability away from Γ wasn't calculated. Intensities are areas, averaged over directions and for a mole of the formula as it's written. A relative one has the largest as 100, and is null where symmetry forbids the line. Brackets give the direction of the field that is absorbed. Only the main shares of the kinetic energy are given.", "The values leave out spin–orbit coupling.", "The remaining notes are on the crystal's structure and ground state.", "The gap in r²SCAN is typically 20 to 30% too narrow, by our tests."], "values": {"infrared_active_lines": 4, "strongest_line_cm-1": 365, "its_intensity_km_per_mol": 4693, "total_intensity_km_per_mol": 7705, "highest_polar_longitudinal_frequency_cm-1": 609, "lines": [{"frequency_cm-1": 99, "symmetry": "Eg", "relative_intensity": null, "raman_active": true, "kinetic_energy": "Th 99%"}, {"frequency_cm-1": 175, "symmetry": "A1g", "relative_intensity": null, "raman_active": true, "kinetic_energy": "Th 98%"}, {"frequency_cm-1": 187, "symmetry": "Eu (⊥ c)", "relative_intensity": 17, "raman_active": false, "kinetic_energy": "S 92%"}, {"frequency_cm-1": 209, "symmetry": "A2u (∥ c)", "relative_intensity": 20, "raman_active": false, "kinetic_energy": "S 85%"}, {"frequency_cm-1": 365, "symmetry": "Eu (⊥ c)", "relative_intensity": 100, "raman_active": false, "kinetic_energy": "N 94%", "motion": "stretches Th–N"}, {"frequency_cm-1": 439, "symmetry": "Eg", "relative_intensity": null, "raman_active": true, "kinetic_energy": "N 99%", "motion": "stretches Th–N"}, {"frequency_cm-1": 483, "symmetry": "A1g", "relative_intensity": null, "raman_active": true, "kinetic_energy": "N 98%", "motion": "stretches Th–N"}, {"frequency_cm-1": 503, "symmetry": "A2u (∥ c)", "relative_intensity": 27, "raman_active": false, "kinetic_energy": "N 89%", "motion": "stretches Th–N"}]}, "structure": {"cell": {"a": 4.017, "c": 6.953}, "sites": [["Th", "2d", "1/3", "2/3", 0.2887], ["N", "2d", "1/3", "2/3", 0.6304], ["S", "1a", 0, 0, 0]], "relaxed_in": "r²SCAN", "starting_structure": "a calculated one from the Materials Project"}, "ground_state": {"method": "r²SCAN", "program": "dft", "energy_above_hull_meV_per_atom": 0, "magnetic_order": "none"}, "notes_on_the_results": {"notes": ["The Born charges, as means over directions and each element's atoms, are 5.23 for Th, −3.88 for N and −2.70 for S."]}, "run_times": {"this_property": ["r²SCAN DFPT Γ-point phonons, permittivity and Born charges with their ground state (5 atoms, 196 k-points, further k-points of its own for the field's response): 10 s on 16 vCPUs (AMD EPYC)."]}}